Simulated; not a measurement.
{"series": "one dangling bond's passivants (at H107, a dangling bond on Ge, backed by two Si and one Ge) in a stack of SiO₂ on relaxed Si₀.₇₅Ge₀.₂₅(001), by the passivant", "what_changes": "the passivant", "about": "These values are gathered from the members' own records, and the series may have further members that aren't given here. A pair of members is compared in the methods that have both. The methods disagree on it if two put it in opposite orders, each by more than any stated margin, and it's otherwise too close to tell if one is within that margin. Signs are counted likewise. A percentage is null where the mean size is within the margin. Agreement between methods doesn't show that they're right.", "quantities": [{"quantity": "the binding energy against the free atoms or radicals, in eV, with the Fermi level at mid-gap in Si₀.₇₅Ge₀.₂₅", "methods_and_checks": ["Plane-wave PAW DFT, with waves that fade out about a cutoff of 510 eV and end at 561, the one k-point (¼, ¼, ¼) and 0.01 eV of Gaussian smearing. The meta-GGA r²SCAN and the screened hybrid HSE06 each relaxed all the atoms, at a fixed lattice. The learned potential PET-MAD proposed the forms. Each defect is in its lowest held charge, and a group such as OH is whole unless a note says otherwise. A layer's band edges are calculated apart, in the same functional on a k-mesh, and lined up by the potential at its inner atoms. They are the bulk material's, and lack a thin layer's confinement, though a monolayer's are those of the lone sheet. A crystal's have r²SCAN's shift from spin–orbit coupling, which nothing else has, and a glass's lie in the tails of its bands. Against 10 measured activation energies of H₂'s reaction with dangling bonds and of the H's loss, with zero-point terms, HSE06 was 0.35 eV off on average (16% of their size). That missed our marks, but beat predicting no change between like cases. The others' mean misses were: HISS 0.36 eV (17%), r²SCAN 0.39 eV (18%). At the Si and Ge of a channel, its barriers counted from H₂ in the gas were on average 0.33 eV too low (21%), and its energies to free an H atom 0.48 eV too high (18%). Some of the measured barriers count from H₂ dissolved in the oxide, which could move that first error by 0.1 eV (6%) either way. Those are all in Si, SiGe, SiC or SiO₂, and no other material's, passivant's or step's energy was checked. r²SCAN's anharmonic X–H stretches were on average 2.6% from 12 measured ones, some of them on free surfaces. That failed our check, as it did no better between like cases than predicting no change. Against 10 measured levels of dangling bonds at Si and SiC under SiO₂, HSE06 was 0.58 eV off on average (28% of the gap). That failed our check, as it did no better between like cases than predicting no change. On Si its +1/0 levels were on average 0.31 eV too low (28%), and its 0/−1 levels 0.13 eV too high (12%). On SiC those of a C adatom over a second-layer C, which may not be the measured centre, were 2.01 eV too high (62%). Against 46 measured levels of main-group defects in bulk crystals, placed in the middle of such stacks' channels, HSE06 gave a value for 43, and was 0.13 eV off on average (7% of the gap). That missed our marks, but beat predicting no change between like cases. Against 24 measured levels of transition metals placed likewise, HSE06 was 0.18 eV off on average (13% of the gap). That passed our check. Against 9 measured levels in insulators, which are less surely assigned, HSE06 gave a value for 7, and was 0.54 eV off on average (8% of the insulator's calculated gap), mostly too low. That missed our marks, but beat predicting no change between like cases. Against 36 measured valence offsets at insulators, HSE06 was 0.73 eV off on average (36% of their size), mostly too low. That missed our marks, but beat predicting no change between like cases. HSE06's isotropic hyperfine couplings were a median of 22% from 9 measured ones. That missed our marks, but beat predicting no change between like cases. On SiO₂ on relaxed Si₀.₇₅Ge₀.₂₅(001): The alloy's order has two planes of pure Si and two of half Ge in turn, which a trend with depth will follow."], "members": [{"member": "F", "note": "The stack was built round an H atom at this site, so a larger passivant may have less room than one that was there as the insulator grew.", "HSE06": 4.46, "HISS": 4.57, "r²SCAN": 4.66}, {"member": "H", "HSE06": 3.03, "HISS": 3.13, "r²SCAN": 3.08}], "agreement": {"margin": 0.05, "all methods": {"on_each_member's_sign": {"agree": 2, "disagree": 0}, "on_each_pair's_order": {"agree": 1, "disagree": 0}}, "HISS against HSE06": {"on_each_member's_sign": {"agree": 2, "disagree": 0}, "on_each_pair's_order": {"agree": 1, "disagree": 0}, "mean_difference": 0.105, "mean_absolute_difference_as_percent_of_the_mean_size": 2.8, "mean_absolute_difference_in_changes_between_members_as_percent_of_their_mean_size": 0.7}, "r²SCAN against HSE06": {"on_each_member's_sign": {"agree": 2, "disagree": 0}, "on_each_pair's_order": {"agree": 1, "disagree": 0}, "mean_difference": 0.125, "mean_absolute_difference_as_percent_of_the_mean_size": 3.3, "mean_absolute_difference_in_changes_between_members_as_percent_of_their_mean_size": 10.5}}}, {"quantity": "the energy that passivation takes up, in eV, with atoms exchanged with their elements and the Fermi level at mid-gap in Si₀.₇₅Ge₀.₂₅", "methods_and_checks": ["Plane-wave PAW DFT, with waves that fade out about a cutoff of 510 eV and end at 561, the one k-point (¼, ¼, ¼) and 0.01 eV of Gaussian smearing. The meta-GGA r²SCAN and the screened hybrid HSE06 each relaxed all the atoms, at a fixed lattice. The learned potential PET-MAD proposed the forms. Each defect is in its lowest held charge, and a group such as OH is whole unless a note says otherwise. A layer's band edges are calculated apart, in the same functional on a k-mesh, and lined up by the potential at its inner atoms. They are the bulk material's, and lack a thin layer's confinement, though a monolayer's are those of the lone sheet. A crystal's have r²SCAN's shift from spin–orbit coupling, which nothing else has, and a glass's lie in the tails of its bands. Against 10 measured activation energies of H₂'s reaction with dangling bonds and of the H's loss, with zero-point terms, HSE06 was 0.35 eV off on average (16% of their size). That missed our marks, but beat predicting no change between like cases. The others' mean misses were: HISS 0.36 eV (17%), r²SCAN 0.39 eV (18%). At the Si and Ge of a channel, its barriers counted from H₂ in the gas were on average 0.33 eV too low (21%), and its energies to free an H atom 0.48 eV too high (18%). Some of the measured barriers count from H₂ dissolved in the oxide, which could move that first error by 0.1 eV (6%) either way. Those are all in Si, SiGe, SiC or SiO₂, and no other material's, passivant's or step's energy was checked. r²SCAN's anharmonic X–H stretches were on average 2.6% from 12 measured ones, some of them on free surfaces. That failed our check, as it did no better between like cases than predicting no change. Against 10 measured levels of dangling bonds at Si and SiC under SiO₂, HSE06 was 0.58 eV off on average (28% of the gap). That failed our check, as it did no better between like cases than predicting no change. On Si its +1/0 levels were on average 0.31 eV too low (28%), and its 0/−1 levels 0.13 eV too high (12%). On SiC those of a C adatom over a second-layer C, which may not be the measured centre, were 2.01 eV too high (62%). Against 46 measured levels of main-group defects in bulk crystals, placed in the middle of such stacks' channels, HSE06 gave a value for 43, and was 0.13 eV off on average (7% of the gap). That missed our marks, but beat predicting no change between like cases. Against 24 measured levels of transition metals placed likewise, HSE06 was 0.18 eV off on average (13% of the gap). That passed our check. Against 9 measured levels in insulators, which are less surely assigned, HSE06 gave a value for 7, and was 0.54 eV off on average (8% of the insulator's calculated gap), mostly too low. That missed our marks, but beat predicting no change between like cases. Against 36 measured valence offsets at insulators, HSE06 was 0.73 eV off on average (36% of their size), mostly too low. That missed our marks, but beat predicting no change between like cases. HSE06's isotropic hyperfine couplings were a median of 22% from 9 measured ones. That missed our marks, but beat predicting no change between like cases. On SiO₂ on relaxed Si₀.₇₅Ge₀.₂₅(001): The alloy's order has two planes of pure Si and two of half Ge in turn, which a trend with depth will follow."], "members": [{"member": "F", "note": "The stack was built round an H atom at this site, so a larger passivant may have less room than one that was there as the insulator grew.", "HSE06": -3.69, "HISS": -3.92, "r²SCAN": -3.81}, {"member": "H", "HSE06": -0.77, "HISS": -0.87, "r²SCAN": -0.74}], "agreement": {"margin": 0.05, "all methods": {"on_each_member's_sign": {"agree": 2, "disagree": 0}, "on_each_pair's_order": {"agree": 1, "disagree": 0}}, "HISS against HSE06": {"on_each_member's_sign": {"agree": 2, "disagree": 0}, "on_each_pair's_order": {"agree": 1, "disagree": 0}, "mean_difference": -0.165, "mean_absolute_difference_as_percent_of_the_mean_size": 7.4, "mean_absolute_difference_in_changes_between_members_as_percent_of_their_mean_size": 4.5}, "r²SCAN against HSE06": {"on_each_member's_sign": {"agree": 2, "disagree": 0}, "on_each_pair's_order": {"agree": 1, "disagree": 0}, "mean_difference": -0.045, "mean_absolute_difference_as_percent_of_the_mean_size": 3.4, "mean_absolute_difference_in_changes_between_members_as_percent_of_their_mean_size": 5.1}}}]}